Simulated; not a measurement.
{"material": "AgMg(110) on C(111) (diamond structure)", "family": "metal films on covalent crystals", "design": {"metal": "AgMg(110)", "substrate": "diamond(111)"}, "interface": "AgMg(110) on C(111) (diamond structure)", "metal_structure": "caesium chloride", "model": "A clean film on a clean face, at 0 K. It is strained to a common cell with at least six of its atoms to a layer, and never to a smaller one or a multiple of that, even where the two lattices match, so it usually meets the face at many different sites. The work of adhesion is the work to part them, or twice the metal's surface energy if that is less. The contact angle follows from it by the Young–Dupré equation.", "method": "r²SCAN+rVV10 with PAW at 450 eV, in the DFT code. The learned potential PET-MAD searched for the face's reconstruction and the film's placing, and DFT relaxed the lowest that it found, with the ceramic's lower half held and the film's outer layers rigid. There is no dipole correction. The ceramic's surface energy is for a slab 32 Å thick, with four times the layers of the one under the film and all its atoms free, by r²SCAN+rVV10, with its own PAW datasets and a smooth cutoff centred on 450 eV, with a dipole correction and 0.05 eV of smearing. A slab half as thick gives the same within 1%. Each material's crystal, the ceramic's surface energy, the metal's and an insulator's band edges were calculated once beforehand, and aren't among this design's timed runs. The crystals and edges are from the DFT code, and a surface energy whose method isn't given above is from the DFT code.", "check_against_measurements": {"summary": "This method failed its check. The work of adhesion was compared with published wetting, mostly read at second hand. Nearly all is of liquid drops, whose works were divided by 0.78, the median ratio of the liquids' measured tensions to the calculated surface energies. On 27 pairs, changes were 0.65 J/m² off, where 0.45 was allowed and predicting none gives 0.61, and the values were 0.7 J/m² too high on average, perhaps because the measured faces were oxidised. Changes of metal on one crystal were 0.44 off, against 0.70, and changes of crystal 0.92, against 0.36. The angle was not scored, and the height and the barrier are unchecked. Only six of the listed crystals were compared, and no film of Sb, Bi or a compound.", "properties": {}}, "warnings": ["The film is perfectly ordered, and none of its elements is let gather at a face. Its contact angle is only formal."], "caution": "Some of these results are doubtful; see the notes after them.", "work_of_adhesion_J_per_m2": 1.02, "work_to_part_J_per_m2": 1.02, "work_to_part_before_sides_relax_J_per_m2": 1.09, "work_to_part_by_PET_MAD_J_per_m2": 0.71, "given_back_as_sides_relax_J_per_m2": {"film": 0.02, "ceramic": 0.06}, "contact_angle_degrees": 94, "metal_surface_energy_J_per_m2": 1.09, "ceramic_surface_energy_mean_of_both_faces_J_per_m2": 4.15, "first_layer_above_highest_ceramic_atom_angstrom": 2.51, "first_layer_to_nearest_ceramic_atom": {"Ag–C": {"least_angstrom": 3.29, "mean_angstrom": 3.31, "film_atoms": 3, "film_atoms_near_the_least": 3, "near_means_within_angstrom": 0.35}, "Mg–C": {"least_angstrom": 2.31, "mean_angstrom": 2.34, "film_atoms": 3, "film_atoms_near_the_least": 3, "near_means_within_angstrom": 0.35}}, "in_the_top_angstrom_of_a_cell_of_the_bare_face": "4 C", "area_angstrom2": 43.9, "film_principal_strains": [0.0204, -0.0627], "angle_as_laid_between_film_shortest_in_plane_bond_and_face_shortest_repeat_degrees": 52.4, "k_mesh": [6, 3, 1], "electron_barrier_with_HSE06_edges_eV": 3.83, "ceramic_HSE06_gap_on_its_mesh_eV": 5.34, "barrier_range_over_the_middle_atoms_eV": 0.26, "barrier_definition": "The bulk's HSE06 conduction edge, lined up on the electrostatic potential at the slab's middle atoms, less the slab's r²SCAN+rVV10 Fermi level. The range is the span of those atoms' line-ups. That span is between single sites of a thin, relaxed slab, and isn't the mean's error. In 173 test designs the innermost atoms alone moved the mean by at most about 0.25 eV.", "bulk_HSE06_and_r2SCAN_edges_seconds_on_16_CPUs": 7, "crystals": ["AgMg is indexed in Pm-3m, with a = 3.288 Å, as DFT relaxed it. It started from the Crystallography Open Database's entry 1509456, which PET-MAD relaxed first."], "structure_relaxed_by_PET_MAD": {"cell_angstrom": [[3.774, -2.179, 0.0], [5.032, 8.715, 0.0], [0.0, 0.0, 27.586]], "elements": ["C", "C", "C", "C", "C", "C", "C", "C", "C", "C", "C", "C", "C", "C", "C", "C", "C", "C", "C", "C", "C", "C", "C", "C", "C", "C", "C", "C", "C", "C", "C", "C", "C", "C", "C", "C", "C", "C", "C", "C", "C", "C", "C", "C", "C", "C", "C", "C", "C", "C", "C", "C", "C", "C", "C", "C", "C", "C", "C", "C", "C", "C", "C", "C", "Mg", "Mg", "Mg", "Ag", "Ag", "Ag", "Mg", "Mg", "Mg", "Ag", "Ag", "Ag", "Mg", "Mg", "Mg", "Ag", "Ag", "Ag", "Mg", "Mg", "Mg", "Ag", "Ag", "Ag"], "positions_angstrom": [[3.088, 1.123, 5.502], [4.346, 3.302, 5.502], [5.604, 5.48, 5.502], [1.83, -1.056, 5.502], [1.926, 3.247, 6.195], [3.184, 5.425, 6.195], [4.442, 7.604, 6.195], [0.668, 1.068, 6.195], [1.863, 0.378, 5.5], [3.121, 2.557, 5.5], [4.379, 4.736, 5.5], [5.637, 6.915, 5.5], [4.274, 0.439, 6.2], [5.532, 2.618, 6.2], [6.79, 4.796, 6.2], [3.016, -1.74, 6.2], [1.195, 0.762, 7.734], [2.453, 2.941, 7.734], [3.711, 5.12, 7.734], [4.969, 7.299, 7.734], [3.811, 0.705, 7.754], [5.069, 2.884, 7.754], [6.327, 5.063, 7.754], [2.553, -1.474, 7.754], [0.0, 0.0, 8.259], [1.258, 2.179, 8.259], [2.516, 4.358, 8.259], [3.774, 6.537, 8.259], [2.516, -0.0, 8.259], [3.774, 2.179, 8.259], [5.032, 4.358, 8.259], [6.29, 6.537, 8.259], [-0.004, 0.003, 9.913], [1.255, 2.18, 9.914], [2.514, 4.359, 9.914], [3.771, 6.539, 9.914], [2.508, 0.006, 9.743], [3.767, 2.184, 9.743], [5.024, 4.362, 9.743], [6.281, 6.542, 9.743], [2.569, 1.422, 10.313], [3.828, 3.6, 10.313], [5.084, 5.78, 10.313], [1.308, -0.755, 10.314], [4.983, 1.481, 10.34], [6.24, 3.661, 10.34], [7.496, 5.841, 10.338], [3.722, -0.696, 10.338], [1.898, 1.808, 12.606], [3.152, 3.991, 12.606], [4.417, 6.166, 12.609], [0.647, -0.374, 12.612], [4.493, 1.762, 11.865], [5.753, 3.943, 11.864], [7.012, 6.12, 11.86], [3.237, -0.418, 11.86], [0.643, 1.08, 12.594], [1.894, 3.264, 12.601], [3.153, 5.443, 12.599], [4.419, 7.617, 12.591], [3.074, 1.132, 11.854], [4.33, 3.31, 11.854], [5.589, 5.488, 11.855], [1.817, -1.049, 11.857], [5.051, -0.854, 14.889], [6.727, 2.057, 14.898], [8.407, 4.955, 14.884], [4.014, 1.687, 15.35], [5.683, 4.59, 15.349], [7.343, 7.502, 15.34], [3.165, 0.232, 17.506], [4.847, 3.139, 17.511], [6.522, 6.047, 17.508], [5.894, 0.595, 17.324], [7.572, 3.505, 17.322], [9.242, 6.41, 17.31], [5.058, -0.858, 19.762], [6.736, 2.048, 19.762], [8.413, 4.953, 19.762], [4.01, 1.684, 19.762], [5.687, 4.59, 19.762], [7.365, 7.495, 19.762], [3.172, 0.232, 22.086], [4.849, 3.137, 22.086], [6.526, 6.042, 22.086], [5.897, 0.595, 22.086], [7.574, 3.5, 22.086], [9.252, 6.405, 22.086]]}, "structure_relaxed_by_DFT": {"cell_angstrom": [[3.774, -2.179, 0.0], [5.032, 8.715, 0.0], [0.0, 0.0, 27.586]], "elements": ["C", "C", "C", "C", "C", "C", "C", "C", "C", "C", "C", "C", "C", "C", "C", "C", "C", "C", "C", "C", "C", "C", "C", "C", "C", "C", "C", "C", "C", "C", "C", "C", "C", "C", "C", "C", "C", "C", "C", "C", "C", "C", "C", "C", "C", "C", "C", "C", "C", "C", "C", "C", "C", "C", "C", "C", "C", "C", "C", "C", "C", "C", "C", "C", "Mg", "Mg", "Mg", "Ag", "Ag", "Ag", "Mg", "Mg", "Mg", "Ag", "Ag", "Ag", "Mg", "Mg", "Mg", "Ag", "Ag", "Ag", "Mg", "Mg", "Mg", "Ag", "Ag", "Ag"], "positions_angstrom": [[3.088, 1.123, 5.502], [4.346, 3.302, 5.502], [5.604, 5.48, 5.502], [1.83, -1.056, 5.502], [1.926, 3.247, 6.195], [3.184, 5.425, 6.195], [4.442, 7.604, 6.195], [0.668, 1.068, 6.195], [1.863, 0.378, 5.5], [3.121, 2.557, 5.5], [4.379, 4.736, 5.5], [5.637, 6.915, 5.5], [4.274, 0.439, 6.2], [5.532, 2.618, 6.2], [6.79, 4.796, 6.2], [3.016, -1.74, 6.2], [1.195, 0.762, 7.734], [2.453, 2.941, 7.734], [3.711, 5.12, 7.734], [4.969, 7.299, 7.734], [3.811, 0.705, 7.754], [5.069, 2.884, 7.754], [6.327, 5.063, 7.754], [2.553, -1.474, 7.754], [0.0, 0.0, 8.259], [1.258, 2.179, 8.259], [2.516, 4.358, 8.259], [3.774, 6.537, 8.259], [2.516, 0.0, 8.259], [3.774, 2.179, 8.259], [5.032, 4.358, 8.259], [6.29, 6.537, 8.259], [-0.001, 0.002, 9.906], [1.258, 2.18, 9.907], [2.517, 4.358, 9.907], [3.774, 6.538, 9.906], [2.51, 0.004, 9.738], [3.77, 2.182, 9.738], [5.027, 4.361, 9.739], [6.284, 6.541, 9.738], [2.574, 1.42, 10.314], [3.833, 3.598, 10.314], [5.089, 5.778, 10.314], [1.314, -0.758, 10.314], [4.985, 1.481, 10.34], [6.242, 3.66, 10.34], [7.498, 5.84, 10.339], [3.725, -0.697, 10.339], [1.909, 1.805, 12.604], [3.165, 3.984, 12.599], [4.425, 6.162, 12.604], [0.652, -0.375, 12.6], [4.509, 1.755, 11.852], [5.768, 3.934, 11.851], [7.027, 6.112, 11.847], [3.253, -0.424, 11.848], [0.653, 1.075, 12.602], [1.909, 3.256, 12.605], [3.168, 5.435, 12.606], [4.428, 7.613, 12.599], [3.082, 1.127, 11.842], [4.339, 3.306, 11.84], [5.598, 5.484, 11.843], [1.825, -1.053, 11.845], [5.042, -0.849, 14.879], [6.705, 2.067, 14.884], [8.403, 4.958, 14.878], [3.989, 1.696, 15.36], [5.669, 4.602, 15.361], [7.348, 7.502, 15.362], [3.159, 0.239, 17.512], [4.834, 3.145, 17.512], [6.514, 6.049, 17.513], [5.882, 0.603, 17.345], [7.559, 3.509, 17.346], [9.236, 6.414, 17.346], [5.054, -0.855, 19.755], [6.731, 2.05, 19.755], [8.408, 4.955, 19.755], [4.005, 1.687, 19.755], [5.682, 4.592, 19.755], [7.36, 7.497, 19.755], [3.167, 0.235, 22.08], [4.844, 3.14, 22.08], [6.521, 6.045, 22.08], [5.892, 0.598, 22.08], [7.57, 3.503, 22.08], [9.247, 6.408, 22.08]]}, "notes_on_the_results": {"warnings": ["The film lies on a thinner slab than the surface energy is for, and wasn't tried on a thicker one."]}, "run_times": ["search of a film's placings with PET-MAD (88 atoms): 42 s on 16 vCPUs (AMD EPYC).", "r²SCAN+rVV10 relaxation of a slab, 5 runs (24 to 88 atoms): 36 to 120 s each on 16 vCPUs (Intel Xeon).", "r²SCAN+rVV10 levels of a slab (88 atoms): 89 s on 16 vCPUs (Intel Xeon)."]}